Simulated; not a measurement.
{"material": "amorphous Ga₆₀Sn₄₀ oxide", "nominal_atomic_percent": {"Ga": 22.22, "O": 62.96, "Sn": 14.81}, "how_its_cells_were_made": "The learned potential PET-MAD-S 1.6 cooled 6 melts of about 99 atoms (starting temperature 3300 to 3900 K) at 73 to 85 K/ps, with its pressure corrected to DFT's, to 45% of their starting temperature, and then to 300 K in a few ps. VASP, in r²SCAN+rVV10 without spin, then relaxed each glass's atoms and volume at 0 K. Springs kept the hot anions from pairing. So fast a quench leaves more disorder than a real glass has, and the composition may really crystallise or unmix.", "cell": "Number 1 of 6. One cell's values scatter about the glass's.", "atoms_in_the_cell": {"Ga": 22, "O": 63, "Sn": 15}, "structure": {"method": "A learned potential's quench, last relaxed in r²SCAN+rVV10 by our DFT code.", "cubic_cell_side_angstrom": 10.636, "positions_angstrom": {"Ga": [[8.46, 3.3, 5.22], [2.7, 4.97, 7.26], [7.23, 0.22, 4.73], [9.76, 5.64, 3.68], [3.0, 0.91, 8.48], [8.91, 8.63, 9.75], [0.14, 2.21, 7.61], [1.92, 7.28, 5.55], [2.53, 5.23, 10.47], [7.82, 2.92, 1.05], [7.02, 0.79, 7.91], [1.51, 10.38, 1.95], [3.04, 2.38, 2.74], [1.07, 7.15, 2.37], [1.1, 3.73, 4.92], [7.75, 7.11, 1.69], [6.72, 5.56, 4.39], [3.42, 5.57, 3.96], [9.4, 9.04, 3.68], [4.88, 1.81, 0.5], [5.02, 3.57, 8.76], [4.41, 7.55, 1.34]], "O": [[8.75, 5.23, 5.47], [0.6, 5.68, 4.99], [0.48, 8.87, 5.5], [5.83, 9.4, 0.55], [1.16, 3.8, 6.8], [3.46, 4.85, 8.94], [2.87, 9.7, 8.59], [5.49, 9.89, 5.05], [3.75, 7.98, 10.3], [6.46, 6.99, 5.44], [6.88, 5.06, 7.99], [9.03, 7.46, 6.99], [6.64, 3.81, 5.12], [2.48, 10.32, 3.58], [2.57, 3.9, 3.81], [5.81, 3.91, 10.37], [9.16, 2.97, 6.9], [0.18, 5.56, 1.99], [4.25, 1.88, 9.41], [10.2, 7.49, 3.4], [5.52, 10.34, 8.25], [1.42, 6.58, 7.3], [3.54, 5.81, 1.29], [8.89, 10.1, 0.14], [1.04, 1.78, 4.71], [3.87, 0.66, 1.62], [1.57, 1.97, 8.83], [1.35, 1.84, 2.01], [8.55, 9.65, 5.19], [2.36, 7.03, 3.66], [3.33, 5.88, 5.78], [10.06, 3.67, 3.94], [1.05, 4.01, 10.62], [2.9, 8.86, 5.8], [7.29, 7.91, 9.07], [6.8, 3.6, 2.33], [8.35, 10.23, 8.01], [10.45, 10.4, 2.93], [1.62, 8.57, 1.35], [8.53, 1.63, 4.33], [6.08, 6.64, 1.02], [6.74, 1.46, 0.48], [3.98, 3.21, 1.4], [10.55, 8.74, 8.84], [9.77, 5.19, 8.61], [6.58, 1.29, 6.13], [4.6, 8.38, 2.87], [0.33, 0.46, 6.9], [1.23, 0.07, 0.12], [6.75, 2.48, 8.47], [5.1, 7.79, 7.64], [7.94, 8.77, 2.49], [4.26, 3.5, 7.02], [3.38, 0.72, 6.59], [9.71, 2.28, 9.21], [5.12, 5.38, 3.42], [8.01, 5.89, 3.04], [8.53, 4.3, 0.01], [9.46, 2.06, 1.38], [9.08, 7.15, 0.35], [6.5, 0.36, 3.0], [4.25, 1.71, 4.05], [1.28, 6.63, 10.2]], "Sn": [[5.14, 2.56, 5.57], [4.55, 10.28, 3.26], [8.28, 3.76, 8.66], [0.5, 2.0, 10.62], [1.73, 10.58, 5.45], [5.43, 8.68, 9.43], [1.7, 8.7, 9.91], [7.37, 10.36, 1.31], [10.25, 5.83, 6.79], [9.77, 9.41, 6.93], [10.22, 5.49, 0.02], [5.38, 4.72, 1.49], [7.03, 6.89, 7.28], [4.48, 9.49, 6.69], [10.22, 1.75, 3.23]]}}, "density": {"method": "The volume that VASP's r²SCAN+rVV10 gave after the learned potential's quench.", "known_error": "It was 4% from the measured density (root mean square) in 45 oxide glasses and dense films.", "g_per_cm3": 5.97}, "thermal_conductivity": {"method": "Calculated by the harmonic theory of Allen and Feldman, in r²SCAN+rVV10 without spin, by our plane-wave PAW DFT code. That relaxed the cell's atoms again at its volume, to 0.003 eV/Å, and found its force constants by perturbation theory, at 500 eV and Γ. They were interpolated to 4×4×4 wavevectors, with the long-ranged forces of the Born charges. A mode's diffusivity sums its couplings to the others by the heat flux, and we gave that sum's delta function a Gaussian's standard deviation of 1.1 meV, which is four spacings of the lower half of the modes. The modes have Bose–Einstein statistics, and the structure is frozen at every temperature. Anharmonicity, the long free paths of sound waves, any electrons' heat and a film's interfaces are left out.", "known_error": "It usually reads low, and it failed its check on films. For about 55 bulk oxide glasses at room temperature, it gave a median 0.8 of the measured value, and 0.65 to 1.1 for eight in ten. About a quarter of those were measured as diffusivities, which we multiplied by our own heat capacities. For 19 oxide and nitride films the median was 0.8 too, but that range was 0.5 to 1.6, and it predicted the changes between one laboratory's films no better than assuming none. In–Zn and In–Ga–Zn oxides read 0.45 to 0.75, and no oxide of Hf or Zr could be checked. Other temperatures are nearly unchecked, and the cold values can be much lower still, as Si₃N₄'s was at 100 K.", "at_300_k_w_per_m_k": 0.846, "along_x_y_and_z_at_300_k_w_per_m_k": [0.801, 0.86, 0.876], "by_temperature_w_per_m_k": {"100 K": 0.459, "150 K": 0.615, "200 K": 0.721, "250 K": 0.794, "300 K": 0.846, "400 K": 0.91, "500 K": 0.945, "600 K": 0.966}}, "dielectric_response": {"method": "Perturbation theory in r²SCAN+rVV10 by our DFT code, on a shifted 2×2×2 mesh, with the ions' part from the harmonic modes at Γ. One soft mode can dominate that part in a cell.", "known_error": "These weren't themselves checked against measurements. In 356 oxide cells both constants were a median 2% above those of a method in VASP, whose static constant erred by about 25% against measured oxides. That one was 1.6 to 1.8 times too high for five of nine films with much La or Zr, and only 0.4 to 0.6 of the four highest measured constants, those of Nb₂O₅, SrTa₂O₆, LaLuO₃ and a bismuth borate.", "electronic_dielectric_constant": 3.96, "static_dielectric_constant": 14.4, "mean_born_charges_e": {"Ga": 3.07, "O": -2.03, "Sn": 4.02}}, "run_times": ["r²SCAN+rVV10 relaxation, perturbation theory with a field and Allen–Feldman sums in our DFT code (100 atoms): 656 s on 16 vCPUs (AMD EPYC)."]}